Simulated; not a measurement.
{"film": "amorphous In–Ga–Zn oxide (In:Ga:Zn = 1:2:1)", "defect": "one H in an oxygen vacancy", "method": "Plane-wave PAW DFT in VASP 6.6.1, with the potentials In_d, Ga_d_GW, Zn, O and H, at 450 eV, in a periodic amorphous cell of about 72 metal atoms, made self-consistent at the one k-point (¼, ¼, ¼). Each run begins with a rough one in PBEsol, which in a charged cell gives a BRMIX warning, as it starts from neutral atoms. Every run is a single point at a structure that r²SCAN relaxed in our DFT code, in a cell that a learned potential had quenched. A defect's structure is a minimum from a search about one site. It needn't be the lowest there, nor its charge the stable one. The cell has one defect for about 100 O, and a uniform background cancels any charge. Its O are matched to the perfect film's by the least movement, which also names any vacant site, and a distance from the defect is from the nearest of that site and its H. r²SCAN and LAK are meta-GGAs, and HSE06 is a screened hybrid. A quadrupole coupling, as NMR sees it, is C_Q = eQV_zz/h, where V_zz is the largest principal value in size of the electric field gradient at the nucleus, with the atoms at rest and no spin. η is that tensor's asymmetry, from 0 to 1, and near 1 the sign of C_Q means little. Q is 2.85783 for ²H, −25.58 for ¹⁷O, 772 for ¹¹⁵In, 107 for ⁷¹Ga and 122 for ⁶⁷Zn, in mb (Pyykkö, Mol. Phys. 116, 1328, 2018), the last good to 8%. The cores are frozen, so their polarisation is left out. The atoms described are any H, any hydroxyl's O, the nearest metal to any H on metal and, where electrons are trapped, the nearby metal or pair of metals whose spheres gain most s electrons in r²SCAN. Beside an H, those must also match the metals that hold the electrons in our DFT code. If that leaves no O or no metal, the most changed one is added, which is that within 4 Å whose 1s level the defect moves most, up or down. In, Ga and Zn count as bonded to O within 2.65, 2.35 and 2.5 Å, and to H within 2.45, 2.2 and 2.25, and H to O within 1.3.", "film's_making": "The film is modelled by 8 cubic, periodic and stoichiometric cells of 171 atoms, with no surface and no hydrogen of their own. A learned potential cooled each from a melt, at 10 K/ps from 1,900 to 700 K, at no pressure. r²SCAN relaxed the cells to zero pressure, though a cube keeps a shear stress of about 1 GPa, and aged them: it put a vacancy (neutral, and +2) or a proton at each O, or a hydride beside each metal atom, relaxed, undid that and relaxed again, and kept any form that was over 0.04 eV lower with no O–O or metal–metal bond. A wider search can still find lower ones. A sputtered or ALD film isn't made so, and its structure may differ.", "known_errors": "Against PySCF's r²SCAN with all electrons in 11 small molecules, the gradients at In, Ga and Zn were on average 10 to 12% too small with the usual potentials, and 2 to 4% with semicore ones, which free the next s and p shells. With either they were about 4% too small at O, and 3% too large at H. In four cells of amorphous InGaZnO₄, semicore potentials raised In's by 10%, Ga's by 9% and Zn's by 4%. No value here is corrected for that. In five defects' cells with the usual potentials, a cutoff of 600 eV or four k-points moved an element's in r²SCAN by under 1% on average. No larger cell was tried, and no second code has repeated a film.", "lab_check": "Against seven measured couplings of Zn, Ga and O in crystalline oxides and hydroxides, r²SCAN's median miss was 20%, which misses our bar of 15%, LAK's 20% and HSE06's 18%. r²SCAN's were 20 to 26% too small at three Ga, 43% at the one Zn, and up to 17% too large at three O. With semicore potentials, which we tried afterwards, its median miss was 18%. We found none at In or H, or in a film.", "series": "Quadrupole couplings: single H atoms in oxygen vacancies in amorphous In–Ga–Zn oxide (In:Ga:Zn = 1:2:1)", "cell": {"name": "cell 8, site 113", "atoms_with_no_defect": "In18 Ga36 Zn18 O99", "side_Å": 12.93, "film's_density_g/cm³": 5.66}, "charge": "+1", "hydrogen_is": "H on metal", "metals_about_the_vacant_site_in_the_perfect_film": "Ga2Zn", "atoms_within_4_Å_of_the_defect_or_described_below,_by_their_numbers_in_this_cell,_xyz_in_Å": "the vacant site: 0.27 0.18 0.31; H 170: 0.00 0.00 0.00; Ga 30: -0.26 1.40 -0.73; Zn 57: 0.70 -1.79 -0.51; O 108: 2.43 -0.74 -0.70; O 134: 0.31 1.10 -2.48; O 157: -0.77 0.79 2.76; O 147: 0.81 2.89 -0.33; O 143: 2.39 1.30 1.87; Ga 44: 3.04 -0.15 0.99; O 131: -1.97 2.07 -0.63; O 122: -0.69 -2.90 0.24; Ga 45: 1.00 1.00 3.11; O 77: -2.83 -0.48 1.24; Zn 66: 2.05 0.45 -2.42; O 138: 2.45 -1.63 1.97; Zn 71: -1.89 -2.40 1.65; O 76: -2.64 -1.61 -1.66; O 93: 0.41 -2.74 -2.43; In 2: -3.45 1.48 0.68; Ga 39: -2.49 -0.12 3.13; O 161: 3.23 1.90 -1.71", "about_this_form": ["The film doesn't go back once this defect is undone, so its changes include a lasting rearrangement."], "nuclei": [{"nucleus": "²H of atom 170", "is": "an H on metal", "neighbours_(and_how_many_O_each_metal_has)": "Ga at 1.60 Å (3 O), Zn at 1.99 Å (4 O); nearest O at 2.63 and 2.73 Å", "C_Q_MHz": {"r²SCAN": 0.075, "LAK": 0.078, "HSE06": 0.076}, "η": {"r²SCAN": 0.1, "LAK": 0.09, "HSE06": 0.1}}, {"nucleus": "¹⁷O of atom 108", "is": "the most changed O within 4 Å", "neighbours_(and_how_many_O_each_metal_has)": "Ga at 1.89 Å (4 O), Ga at 1.93 Å (4 O), Zn at 2.04 Å (4 O), Zn at 2.12 Å (4 O)", "from_the_defect_Å": 2.56, "in_the_perfect_film": "Ga at 1.80 Å (4 O), Ga at 1.82 Å (4 O), Zn at 1.97 Å (4 O)", "moved_from_there_Å": 0.28, "in_the_perfect_film_in_r²SCAN": {"C_Q_MHz": 5.55, "η": 0.4}, "C_Q_MHz": {"r²SCAN": 3.19, "LAK": 3.1, "HSE06": 3.27}, "η": {"r²SCAN": 0.91, "LAK": 0.91, "HSE06": 0.89}}, {"nucleus": "⁷¹Ga of atom 30", "is": "the nearest metal to an H on metal", "neighbours": "O at 1.84, 1.86 and 1.87 Å; H at 1.60 Å; nearest metal Zn at 3.01 Å", "from_the_defect_Å": 1.6, "in_the_perfect_film": "O at 1.83, 1.84, 1.84 and 1.84 Å; nearest metal Zn at 3.01 Å", "moved_from_there_Å": 0.27, "in_the_perfect_film_in_r²SCAN": {"C_Q_MHz": -3.4, "η": 0.98}, "C_Q_MHz": {"r²SCAN": 13.8, "LAK": 13.6, "HSE06": 14.2}, "η": {"r²SCAN": 0.96, "LAK": 0.96, "HSE06": 0.94}}], "other_atoms_within_4_Å": {"columns": "the atom (and its neighbours), its distance from the defect in Å, C_Q in MHz in the perfect film in r²SCAN, the same here in r²SCAN, LAK and HSE06, and η here in r²SCAN", "rows": ["Zn 57 (4 O and 1 H, was 4 O) 1.99 23.8 -26.0 -26.5 -27.1 0.52", "O 134 (InGaZn) 2.73 5.60 5.72 5.31 5.94 0.26", "O 157 (Ga2Zn) 2.73 -5.42 -5.09 -4.80 -5.28 0.70", "O 147 (InGa2) 2.84 5.82 6.01 5.61 6.23 0.57", "O 143 (InGa2) 2.87 6.01 4.96 4.69 5.12 0.04", "Ga 44 (4 O) 2.88 -19.6 -15.8 -15.7 -16.5 0.58", "O 131 (InGaZn) 2.92 5.23 5.18 4.72 5.45 0.47", "O 122 (In2Zn2) 2.99 4.11 1.70 1.61 1.71 0.97", "Ga 45 (4 O) 3.01 -18.3 -20.4 -20.3 -21.4 0.66", "O 77 (In2GaZn) 3.12 1.76 4.72 4.35 4.95 0.14", "Zn 66 (4 O) 3.20 -22.4 -29.0 -29.2 -30.4 0.44", "O 138 (Ga3) 3.28 4.45 4.02 3.74 4.19 0.42", "Zn 71 (4 O, was 3 O) 3.47 54.1 35.5 35.7 36.0 0.60", "O 76 (In3, was In3Zn) 3.51 -1.92 4.06 3.68 4.30 0.37", "O 93 (In2GaZn, was In2Ga) 3.69 4.49 2.66 2.52 2.75 0.76", "In 2 (5 O) 3.81 78 89 88 96 0.67", "Ga 39 (6 O) 3.96 -8.4 12.1 12.4 12.5 0.78", "O 161 (Ga2Zn) 3.97 -5.13 -4.70 -4.39 -4.95 0.56"]}, "run_times": ["r²SCAN ground state, with core levels and field gradients, in VASP, 2 runs (171 atoms): 720 to 749 s each on 16 vCPUs (AMD EPYC, Intel Xeon).", "LAK ground state, with core levels and field gradients, in VASP (171 atoms): 826 s on 16 vCPUs (AMD EPYC).", "HSE06 ground state, with core levels and field gradients, in VASP (171 atoms): 3,629 s on 16 vCPUs (AMD EPYC)."]}